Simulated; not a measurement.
{"formula": "Sc2Mn12Si7", "space_group": "P-6", "property": "electric field gradients and quadrupole couplings", "method": {"name": "r²SCAN", "program": "dft", "known_error": "In our tests on 74 crystals, none a known magnet or with a U, 83 quadrupole couplings lay typically 10% from the measured ones, but small ones can be far off, and in four salts with nearly degenerate d orbitals Fe's Mössbauer splittings were mostly 1.6 to 3 times too large."}, "notes": ["The gradients are for atoms at rest. Vzz is the tensor's principal value of largest size. A coupling is the size of eQVzz/h, for the isotope's tabulated quadrupole moment Q (Stone, IAEA, INDC(NDS)-0833, 2021). A site's number counts its element's sites in the structure's order.", "The gradients are those of the magnetic state, whose order, uneven filling of the orbitals or slight distortion can give a site a gradient or an asymmetry that the structure's symmetry forbids. Where it makes a site's atoms differ, the largest is given. An NQR line leaves out the hyperfine field of that order, which would split it.", "The remaining notes are on the crystal's structure and ground state.", "r²SCAN can give a metal moments that are too large, or that the real one lacks, and can choose the wrong order.", "r²SCAN's large moments on Mn made several metals' volumes over 5% too large in our tests."], "caution": "Some of these results are doubtful; see the notes after them.", "values": {"sites": {"Sc1": {"Vzz_1e21_V_per_m2": -0.48, "asymmetry": 0.0, "Vzz_axis": "along c", "isotope": "45Sc", "quadrupole_coupling_size_MHz": 2.54, "highest_NQR_line_MHz": 0.544}, "Sc2": {"Vzz_1e21_V_per_m2": -0.55, "asymmetry": 0.0, "Vzz_axis": "along c", "isotope": "45Sc", "quadrupole_coupling_size_MHz": 2.94, "highest_NQR_line_MHz": 0.631}, "Mn1": {"Vzz_1e21_V_per_m2": 0.83, "asymmetry": 0.31, "isotope": "55Mn", "quadrupole_coupling_size_MHz": 6.6, "highest_NQR_line_MHz": 1.94}, "Mn2": {"Vzz_1e21_V_per_m2": 2.63, "asymmetry": 0.08, "isotope": "55Mn", "quadrupole_coupling_size_MHz": 21.0, "highest_NQR_line_MHz": 6.3}, "Mn3": {"Vzz_1e21_V_per_m2": 2.45, "asymmetry": 0.65, "isotope": "55Mn", "quadrupole_coupling_size_MHz": 19.6, "highest_NQR_line_MHz": 5.49}, "Mn4": {"Vzz_1e21_V_per_m2": -3.67, "asymmetry": 0.84, "isotope": "55Mn", "quadrupole_coupling_size_MHz": 29.2, "highest_NQR_line_MHz": 7.94}, "Si1": {"Vzz_1e21_V_per_m2": 2.51, "asymmetry": 0.0}, "Si2": {"Vzz_1e21_V_per_m2": -2.5, "asymmetry": 0.04}, "Si3": {"Vzz_1e21_V_per_m2": 1.82, "asymmetry": 0.61}}}, "structure": {"cell": {"a": 9.75, "c": 3.596}, "sites": [["Sc", "1a", 0, 0, 0], ["Sc", "1d", "1/3", "2/3", 0.5], ["Mn", "3j", 0.1017, 0.3822, 0], ["Mn", "3j", 0.388, 0.2157, 0], ["Mn", "3k", 0.0502, 0.7653, 0.5], ["Mn", "3k", 0.5387, 0.1103, 0.5], ["Si", "1e", "2/3", "1/3", 0], ["Si", "3j", 0.0847, 0.618, 0], ["Si", "3k", 0.2438, 0.0394, 0.5]], "relaxed_in": "r²SCAN", "starting_structure": "a calculated one from the Alexandria database"}, "ground_state": {"method": "r²SCAN", "program": "dft", "energy_above_hull_meV_per_atom": 40, "magnetic_order": "ferrimagnetic", "kind_of_order_is_decided_in_this_method": false}, "notes_on_the_results": {"notes": ["At Mn1, Mn2, Mn3, Mn4, Si1, Si2 and Si3, a coarser mesh of k-points may change the gradient by up to a quarter, or by 0.04 × 10²¹ V/m² where it is small.", "Where the asymmetry is near 1, Vzz's sign and axis say little.", "The remaining notes are on the crystal's structure and ground state.", "The magnetic order is undecided, since the lowest states are too close to rank with confidence.", "A non-collinear magnetic order, of which none was calculated, is likely to be lower."]}, "run_times": {"this_property": ["r²SCAN single point with electric field gradients, 2 runs (21 atoms, spin-polarised): 50 s (350 k-points) and 2.4 min (882 k-points) on 16 vCPUs (AMD EPYC)."]}}